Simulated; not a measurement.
{"film": "amorphous In–Zn oxide (In:Zn = 1:1)", "defect": "one added H", "method": "Plane-wave PAW DFT in VASP 6.6.1, with the potentials In_d, Ga_d_GW, Zn, O and H, at 450 eV, in a periodic amorphous cell of about 72 metal atoms, made self-consistent at the one k-point (¼, ¼, ¼). Each run begins with a rough one in PBEsol, which in a charged cell gives a BRMIX warning, as it starts from neutral atoms. Every run is a single point at a structure that r²SCAN relaxed in our DFT code, in a cell that a learned potential had quenched. A defect's structure is a minimum from a search about one site. It needn't be the lowest there, nor its charge the stable one. The cell has one defect for about 100 O, and a uniform background cancels any charge. Its O are matched to the perfect film's by the least movement, which also names any vacant site, and a distance from the defect is from the nearest of that site and its H. r²SCAN and LAK are meta-GGAs, and HSE06 is a screened hybrid. A shift is a core electron's binding energy, as XPS sees it, less its element's mean in the perfect cell. An initial-state shift has no hole, and is that of the depth of r²SCAN's 1s level, for the metals too. A shift with the hole comes from the cost in total energy of taking an electron from one atom's O 1s, In 3d, Ga 2p or Zn 2p shell and out of the cell, while the valence electrons relax, without spin, and the atoms and the other core electrons are held. That cost less the 1s level's depth is set against its mean over eight O, or two atoms of that metal, drawn at random from the perfect cell, and the difference is added to the initial-state shift. A defect's cell is aligned with the perfect one on the levels of the half of the atoms that lie furthest from the defect. The atoms described are any hydroxyl's O, the nearest metal to any H on metal and, where electrons are trapped, the nearby metal or pair of metals whose spheres gain most s electrons in r²SCAN. Beside an H, those must also match the metals that hold the electrons in our DFT code. If that leaves no O or no metal, the most changed one is added, which is that within 4 Å whose 1s level the defect moves most, up or down. In, Ga and Zn count as bonded to O within 2.65, 2.35 and 2.5 Å, and to H within 2.45, 2.2 and 2.25, and H to O within 1.3.", "film's_making": "The film is modelled by 7 cubic, periodic and stoichiometric cells of 162 atoms, with no surface and no hydrogen of their own. A learned potential cooled each from a melt, at 10 K/ps from 1,900 to 700 K, at no pressure. 5 more of this film's cells were dropped for beginning to crystallise. r²SCAN relaxed the cells to zero pressure, though a cube keeps a shear stress of about 1 GPa, and aged them: it put a vacancy (neutral, and +2) or a proton at each O, or a hydride beside each metal atom, relaxed, undid that and relaxed again, and kept any form that was over 0.04 eV lower with no O–O or metal–metal bond. A wider search can still find lower ones. A sputtered or ALD film isn't made so, and its structure may differ.", "known_errors": "An initial-state shift can have the wrong sign beside a defect: in our first 450 or so defects, r²SCAN's hole added 0.4 to 1.0 eV at a hydroxyl, and took 0.3 to 1.0 eV from a metal with trapped electrons, 0.2 ± 0.1 from a hydride's metal and 0.1 ± 0.2 from an O beside a vacancy. Beside a charged defect that was alone, with no free carriers, the shifts would be roughly 0.2 eV higher for each positive charge and lower for each negative one, which can be 100% of them, and that isn't added. The few drawn atoms leave the zero of the shifts with a hole unsure by about 0.04 eV, or 8% of a shift of 0.5 eV. In five defects' cells, a cutoff of 600 eV or four k-points moved r²SCAN's shifts by at most 0.01 eV, or 2% of their mean size. Between gases, such shifts were within about 5% of those of PySCF with all electrons, though each metal had only two or three gases. No larger cell was tried, and no second code has repeated a film.", "lab_check": "Against hydroxyls' measured O 1s shifts in eight crystalline hydroxides and oxyhydroxides, r²SCAN's were 14% (0.16 eV) off on average, mostly too small, which passes our bar of 25%. LAK's and HSE06's were 12% off. In amorphous InGaZnO₄, ZnGa₂O₄ and ZnAl₂O₄, seven separations of O 1s from a metal's line, less the same in that metal's own oxide, were 92% (0.23 eV) off in r²SCAN, which misses that bar, though the sources themselves scatter by 0.1 to 0.3 eV. The shifts of metal–metal bonds in GaSe and InSe had the right sign and were 33% too small, but are too few for a test. No shift at a vacancy or a hydride was checked.", "series": "XPS shifts: added H atoms in amorphous In–Zn oxide (In:Zn = 1:1)", "cell": {"name": "cell 6, site 82", "atoms_with_no_defect": "In36 Zn36 O90", "side_Å": 12.78, "film's_density_g/cm³": 6.32}, "charge": "−1", "hydrogen_is": "a hydroxyl", "atoms_within_4_Å_of_the_defect_or_described_below,_by_their_numbers_in_this_cell,_xyz_in_Å": "H 162: 0.00 0.00 0.00; O 136: 0.68 0.29 -0.63; O 113: -1.05 1.58 0.99; Zn 36: 0.34 2.32 -0.12; Zn 47: 2.46 0.47 0.35; In 2: -0.53 0.59 -2.64; O 93: -0.66 -1.25 2.56; O 161: -2.21 1.19 -1.59; O 82: -2.81 -1.50 0.05; O 77: 2.04 2.45 0.67; O 145: -0.63 -1.43 -2.88; Zn 67: -0.01 -2.94 1.45; In 15: -1.26 0.90 2.93; O 158: -0.16 -3.31 -0.41; Zn 68: 1.40 -0.89 2.90; In 28: -1.79 -2.51 -1.49; O 91: 0.89 1.14 3.23; In 4: -2.63 2.48 0.18; O 81: 3.06 -0.56 1.86; O 103: 1.35 1.27 -3.23; In 24: 2.30 -2.29 -1.98", "about_this_form": ["In r²SCAN this form's highest filled level lies over the conduction edge or within 0.3 eV of it, so in a larger cell the band may take its electrons.", "Its H is bonded as at charge +1, and metals nearby trap the two further electrons. Except in Ga-rich films with no In, such forms nearly always lie over their site's form at +1 in HSE06, even with the Fermi level at the conduction edge."], "atoms": [{"line": "O 1s of atom 136", "is": "a hydroxyl's O", "neighbours_(and_how_many_O_each_metal_has)": "Zn at 2.04 Å (4 O), Zn at 2.12 Å (4 O), In at 2.36 Å (5 O); H at 0.974 Å", "from_the_defect_Å": 0.97, "in_the_perfect_film": "Zn at 1.90 Å (4 O), In at 2.07 Å (5 O), In at 2.09 Å (4 O)", "moved_from_there_Å": 0.93, "initial-state_shift_in_r²SCAN_eV": 0.85, "of_which_the_change_from_the_perfect_film_eV": 0.9, "shift_with_the_hole_eV": {"r²SCAN": 1.5, "LAK": 1.6, "HSE06": 1.47}}, {"line": "In 3d of atom 24", "is": "a metal with a share of the trapped electrons", "neighbours": "O at 2.12, 2.19 and 2.29 Å; nearest metal Zn at 2.90 Å", "from_the_defect_Å": 3.8, "in_the_perfect_film": "O at 2.07, 2.08, 2.15, 2.21 and 2.40 Å; nearest metal In at 3.21 Å", "moved_from_there_Å": 0.84, "s_electrons_gained_in_r²SCAN": 0.23, "initial-state_shift_in_r²SCAN_eV": 0.2, "of_which_the_change_from_the_perfect_film_eV": -0.24, "shift_with_the_hole_eV": {"r²SCAN": -0.98, "LAK": -1.03, "HSE06": -1.18}}], "other_atoms_within_4_Å": {"columns": "the atom (and its neighbours), its distance from the defect in Å, its initial-state shift in r²SCAN, and the change in that from the perfect film, in eV", "rows": ["O 113 (In2Zn) 2.14 -0.36 -0.43", "Zn 36 (4 O) 2.34 -0.04 -0.23", "Zn 47 (4 O) 2.53 0.17 0.60", "In 2 (5 O, was 4 O) 2.76 0.21 -0.27", "O 93 (In3Zn2) 2.92 -0.17 -0.02", "O 161 (In4) 2.97 -0.19 -0.18", "O 82 (In3) 3.19 -0.18 -0.19", "O 77 (InZn3) 3.26 -0.26 -0.17", "O 145 (In3, was In4) 3.27 -0.24 -0.43", "Zn 67 (4 O) 3.28 -0.02 -0.08", "In 15 (6 O) 3.31 -0.43 -0.09", "O 158 (In2Zn, was In3Zn) 3.34 -0.13 -0.59", "Zn 68 (5 O) 3.34 -0.25 0.01", "In 28 (5 O) 3.42 -0.07 -0.41", "O 91 (In3Zn) 3.54 0.20 -0.06", "In 4 (5 O) 3.62 0.18 -0.13", "O 81 (In2Zn2) 3.62 0.26 0.15", "O 103 (In2Zn2) 3.73 0.46 -0.01"]}, "initial-state_shifts_in_r²SCAN_of_the_cell's_89_O_other_than_a_hydroxyl's": {"mean_change_from_the_perfect_film_of_the_10_within_4_Å_eV": -0.19, "greatest_eV": {"here": 0.47, "at_the_same_sites_in_the_perfect_film": 0.5}, "number_over_+0.8_eV": {"here": 0, "at_the_same_sites_in_the_perfect_film": 0}}, "rough_addition_to_the_shifts_beside_the_defect_if_it_were_alone,_with_no_background_or_free_carriers,_as_a_point_charge_in_the_film's_calculated_static_permittivity_eV": -0.18, "mean_seconds_for_one_hole_on_16_vCPUs,_with_the_last_two_starting_from_r²SCAN's_orbitals": {"the start in PBEsol": 213, "r²SCAN": 369, "LAK": 474, "HSE06": 2161}, "run_times": ["r²SCAN ground state, with core levels and field gradients, in VASP, 2 runs (162 to 163 atoms): 517 to 535 s each on 16 vCPUs (Intel Xeon).", "single points with a core hole in r²SCAN, then LAK, then HSE06, in VASP, 2 runs (163 atoms): 2,736 to 3,703 s each on 16 vCPUs (AMD EPYC, Intel Xeon).", "LAK ground state, with core levels and field gradients, in VASP (163 atoms): 633 s on 16 vCPUs (AMD EPYC).", "HSE06 ground state, with core levels and field gradients, in VASP (163 atoms): 2,694 s on 16 vCPUs (AMD EPYC)."]}